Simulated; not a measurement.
{"formula": "FeNbO4", "space_group": "Pna2_1", "property": "refractive index and optical absorption", "method": {"name": "r²SCAN+U by independent particles, moved to HSE06's gap, without excitons, local fields, phonons or spin–orbit coupling", "program": "dft", "known_error": "We have no test on magnets, and in our tests on 54 other crystals with direct gaps over 1.2 eV, it missed the refractive index measured below the gap by 3% on average."}, "notes": ["In a magnet one shift for all transitions is crude, and those within an ion's own shell, which colour many such crystals, are missing.", "The onsets share the error of HSE06's gap. In our tests on 44 magnetic insulators of 3d metals, HSE06 missed the measured gap, mostly an edge of absorption, by 0.7 eV on average, and was usually too wide.", "Coordinates of k are in the reciprocal axes of the conventional cell.", "The remaining notes are on the crystal's structure and ground state.", "In our tests on oxides, the gap in r²SCAN with a U missed measured ones by 0.5 eV on average, and was about as often too wide as too narrow.", "r²SCAN+U can choose the wrong magnetic order, or give one to a crystal that really has none."], "caution": "The crystal's structure or ground state is in some doubt; see the notes after the results.", "values": {"refractive_index_at_long_wavelengths": 2.34, "electronic_permittivity": 5.47, "refractive_index_at_589_nm": 2.44, "refractive_index_at_589_nm_by_polarisation": {"along a": 2.37, "along b": 2.5, "along c": 2.46}, "birefringence_at_long_wavelengths": 0.115, "birefringence_at_589_nm": 0.139, "abbe_number": 17, "onset_of_direct_absorption_at_1_per_μm_eV": 3.74, "onset_above_band_gap_eV": 0.16, "onset_of_direct_absorption_at_10_per_μm_eV": 3.95, "direct_absorption_at_589_nm_per_μm": 0, "efficiency_of_an_ideal_solar_cell_0.5_μm_thick_by_direct_absorption_percent": 0.4}, "structure": {"cell": {"a": 5.613, "b": 9.345, "c": 5.014}, "sites": [["Fe", "4a", 0.0728, 0.1186, 0], ["Nb", "4a", 0.077, 0.6285, 0.0231], ["O", "4a", 0.1241, 0.2404, 0.3363], ["O", "4a", 0.1384, 0.0143, 0.6672], ["O", "4a", 0.134, 0.5092, 0.6765], ["O", "4a", 0.1402, 0.7398, 0.3306]], "relaxed_in": "r²SCAN+U (U = 2.5 eV on Fe)", "starting_structure": "a calculated one from the Materials Project"}, "ground_state": {"method": "r²SCAN+U", "program": "dft", "energy_above_hull_meV_per_atom": 20, "magnetic_order": "antiferromagnetic"}, "notes_on_the_results": {"notes": ["Every transition is moved up by 1.00 eV, which makes the least direct gap 3.74 eV, as in HSE06. The band gap in HSE06 is 3.57 eV, and without phonons nothing is absorbed between the two.", "The transition across r²SCAN+U's least direct gap, at the zone-boundary point k = (0.5, 0.5, 0.5), is weak: its Kane energy 2|p|²/m is 0.18 eV, as a mean over polarisations (0.00 along a, 0.18 along b and 0.36 along c). The first transition at that point whose mean Kane energy is 1 eV or more lies 1.79 eV higher.", "The polarisations' onsets lie close together: their spread, from where one reaches 1 per μm to where all do, is 0.05 eV.", "Up to 11 eV, the mean ε₂, smoothed by 0.1 eV, has peaks of 7.9 at 6.4 eV and 4.5 at 10.5 eV.", "The remaining notes are on the crystal's structure and ground state.", "The crystal lies 20 meV per atom above another structure of this formula, a measured one (COD 2002235) in space group P2/c."]}, "run_times": {"this_property": ["HSE06 single point with band energies (24 atoms, 32 k-points, bands at 3 k-points, spin-polarised): 2.4 min on 16 vCPUs (Intel Xeon).", "r²SCAN+U single point with independent-particle optics (24 atoms, 150 k-points, 75-point k-mesh for the optics, 208 bands, k·p interpolation between the k-points, spin-polarised): 49 s on 16 vCPUs (AMD EPYC).", "r²SCAN+U single point with independent-particle optics (24 atoms, 150 k-points, 1 k-point for the optics, 76 empty bands, spin-polarised): 44 s on 16 vCPUs (AMD EPYC).", "Together these used 63 vCPU-minutes."]}}